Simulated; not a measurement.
{"formula": "Na2SnO3", "space_group": "C2/c", "property": "band gap under pressure", "method": {"name": "r²SCAN, from cells of slightly less and more volume with the shape and atoms relaxed, at 0 K", "program": "dft", "known_error": "In our tests of r²SCAN on nine mostly stiff crystals without moments, the gap's dE/d ln V was on average 1.0 eV from the measured one and its dE/dP 7 meV per GPa, though a soft crystal's error per GPa can be many times that."}, "notes": ["The slopes leave out spin–orbit coupling, which can change them.", "The remaining notes are on the crystal's structure and ground state.", "The gap in r²SCAN is typically 20 to 30% too narrow, by our tests."], "structure": {"cell": {"a": 5.53, "b": 9.587, "c": 11.031, "beta": 99.8}, "sites": [["Na", "4c", 0.25, 0.25, 0], ["Na", "4e", 0, 0.5853, 0.25], ["Na", "8f", 0.2369, 0.4212, 0.4998], ["Sn", "4e", 0, 0.2511, 0.25], ["Sn", "4e", 0, 0.9184, 0.25], ["O", "8f", 0.0954, 0.0847, 0.1438], ["O", "8f", 0.1472, 0.4009, 0.1431], ["O", "8f", 0.1488, 0.2304, 0.6444]], "relaxed_in": "r²SCAN", "starting_structure": "a calculated one from the Materials Cloud three-dimensional crystals database, as copied in the data set Massive Atomic Diversity"}, "values": {"gap_slope_with_pressure_meV_per_GPa": 63.8, "gap_slope_with_log_volume_eV": -5.85, "least_direct_gap_slope_with_log_volume_eV": -5.46, "hydrostatic_bulk_modulus_GPa": 91.8}, "ground_state": {"method": "r²SCAN", "program": "dft", "energy_above_hull_meV_per_atom": 0, "band_gap_eV": 3.42, "band_gap_with_spin_orbit_eV": 3.43, "magnetic_order": "none"}, "notes_on_the_results": {"notes": ["With 2% less and more volume (steps of 0.02 in ln V), and the shape and atoms relaxed, the pressure changes by +1.92 and −1.75 GPa, which is a bulk modulus of 91.8 GPa. Each 1% of volume changes a by 0.26%, b by 0.27% and c by 0.46%, and the angles too.", "The r²SCAN gap changes by +117 meV when squeezed and by −117 meV when stretched, so dE/d ln V is −5.85 eV and dE/dP is 63.8 meV per GPa.", "The least direct gap changes by +110 meV when squeezed and by −108 meV when stretched, so its dE/d ln V is −5.46 eV and its dE/dP is 59.5 meV per GPa."]}, "run_times": {"this_property": ["r²SCAN relaxation in a fixed cell, 7 runs (24 atoms, 147 k-points): from 12 s (1 step) to 29 s (5 steps) on 16 vCPUs, summing to 2.4 min.", "r²SCAN single point with band energies, 3 runs (24 atoms, 32 k-points, bands at 61 k-points): 9 to 10 s each on 16 vCPUs (AMD EPYC), summing to 29 s.", "Together these used 46 vCPU-minutes."]}}